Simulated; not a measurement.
{"formula": "SrUO2N", "space_group": "I4/mcm", "property": "magnetic ordering temperature, exchange couplings and magnons", "method": {"name": "r²SCAN fit to collinear orders' energies, with a classical Monte Carlo", "program": "The DFT code and UppASD 6.0.2", "known_error": "Our tests had too few crystals with such spins to give its error."}, "notes": ["The couplings are from the energies of collinear orders, with the relaxed crystal held. 13 runs were made, in cells of up to 20 atoms. The k-meshes have 32 to 75 points.", "The Curie–Weiss temperature is much rougher than an ordering temperature, and can have the wrong sign where couplings compete.", "With the same couplings, quantum spins S would have mean-field and Curie–Weiss temperatures (S + 1)/S times as large as these classical ones.", "The remaining notes are on the crystal's structure and ground state.", "A partly filled 5f shell has several states in r²SCAN, and a calculation can end in one that is up to 0.1 eV per atom above the lowest, with another gap and another ranking of the magnetic orders.", "The ground state's moments on uranium are the spins alone, without the orbital moments that spin–orbit coupling brings. The real moments on uranium, and their order, may be quite different, or they may vanish.", "r²SCAN puts the filled 5f levels of uranium too high and the empty ones too low, so the real gap may be much wider than r²SCAN's, as it was by 1.5 to 2 eV in our tests of three dioxides.", "With spin–orbit coupling a gap in r²SCAN is usually too narrow, so it needn't be nearer the real one than the gap without.", "r²SCAN can choose the wrong magnetic order, or give one to a crystal that really has none."], "values": {"neel_temperature_K": null}, "structure": {"cell": {"a": 6.018, "c": 8.555}, "sites": [["Sr", "4b", 0, 0.5, 0.25], ["U", "4c", 0, 0, 0], ["O", "8h", 0.1764, 0.6764, 0], ["N", "4a", 0, 0, 0.25]], "relaxed_in": "r²SCAN", "starting_structure": "a calculated one from the Alexandria database"}, "ground_state": {"method": "r²SCAN", "program": "dft", "energy_above_hull_meV_per_atom": 0, "magnetic_order": "antiferromagnetic"}, "notes_on_the_results": {"notes": ["Because of the f moments of U, none of the figures below is given as a value.", "They are fitted to E = −Σ J e·e over pairs of unit vectors, so a positive J favours parallel spins. There are 6 couplings, out to 8.5 Å, which take in those of longer bonds. Of the couplings, 1 is too small to tell from none, and taken as none. The fit misses the energies by 0.00 meV per spin, where those energies span 22 meV per spin. The spins are U 1.0 μB, by the orders' net moments. Spin–orbit coupling is left out, and the functional describes the f moments of U badly, so what follows may be far from the truth.", "The chief couplings in meV, each with the first atom's number of such neighbours and how their spins lie: U–U −0.9 (4 at 4.26 Å, opposed), −9.2 (2 at 4.28 Å, opposed), +0.02 (8 at 6.03 Å, parallel), −0.01 (8 at 7.38 Å, opposed), +0.25 (4 at 8.51 Å, parallel).", "All of one atom's couplings add up to: U +23.4 meV. In such a sum each counts as positive where it favours this order. In the model, parallel spins lie 22 meV per spin above this order, with the structure held.", "In the model this order is stable against every small turn, so no spiral, canting or other order lies lower.", "In a classical Monte Carlo (UppASD) it orders at 52 K, against 91 K in mean field. The Curie–Weiss temperature is −81 K for these classical spins.", "Magnons, by UppASD's linear spin-wave theory without anisotropy: their band is 49 meV wide, and long waves travel at 27 km/s in the fastest direction and 12 in the slowest."]}, "run_times": {"this_property": ["r²SCAN single point, 12 runs (spin-polarised): from 15 s (10 atoms, 75 k-points) to 70 s (20 atoms, 32 k-points) on 4 vCPUs (Intel Xeon), summing to 7.4 min.", "r²SCAN single point (20 atoms, 32 k-points, spin-polarised): 17 s on 16 vCPUs (Intel Xeon).", "UppASD, classical Heisenberg Monte Carlo temperature scan with the model's ground state and spin waves (2 spins and 26 couplings per cell, supercells of some thousands of spins): 24 s on 16 vCPUs (AMD EPYC).", "Together these used 41 vCPU-minutes."]}}